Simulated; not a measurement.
{"formula": "ZrMnRuRh", "space_group": "F-43m", "property": "relaxed structure and formation energy", "method": {"name": "r²SCAN", "program": "dft", "known_error": "On magnetic metals in our tests, it missed measured formation enthalpies by 0.08 eV per atom and volumes by 2% on average. Its competing phases and elements may have used any of our builds. Put on one zero, their energies agreed within 0.13 meV per atom in nine of ten, but about one magnetic run in fifty ended in another state."}, "notes": ["A learned potential took the relaxation's first steps, and DFT finished it. No distortion of lower symmetry was looked for, except any that an order of spins or orbitals brings, so the crystal may be unstable against one.", "The hull is built from a list of measured and predicted phases of these elements, in the same method. Most of those were relaxed by a learned potential and then loosely by DFT, which in a few left the potential's cell as it was.", "In our tests the cohesive energies of 22 transition metals missed by 0.4 eV per atom on average, and a compound carries its elements' errors in proportion.", "The states at the Fermi level are averaged over about 0.1 eV.", "Our list of phases has no other structure of this formula, so none was compared.", "r²SCAN can give a metal moments that are too large, or that the real one lacks, and can choose the wrong order."], "values": {"formation_energy_eV_per_atom": -0.564, "energy_above_hull_meV_per_atom": 30, "cohesive_energy_eV_per_atom": 5.73, "band_gap_eV": 0.0, "states_at_fermi_level_per_eV_per_atom": 0.77, "unenhanced_sommerfeld_coefficient_mJ_per_K2_per_mol_of_atoms": 1.81, "density_g_per_cm3": 9.27, "volume_Å3_per_atom": 15.68, "magnetic_order": "ferromagnetic", "kind_of_order_is_decided_in_this_method": true, "net_moment_μB_per_formula_unit": 4.43, "dimensions_of_bonding": 3, "is_polar": false, "nearest_neighbours_Å": {"Mn–Ru": 2.73, "Zr–Rh": 2.73, "Zr–Ru": 2.73}, "neighbours": {"Zr": "4 Ru at 2.73 Å, 4 Rh at 2.73 Å and 6 Mn at 3.15 Å", "Mn": "4 Ru at 2.73 Å, 4 Rh at 2.73 Å and 6 Zr at 3.15 Å", "Ru": "4 Zr at 2.73 Å, 4 Mn at 2.73 Å and 6 Rh at 3.15 Å", "Rh": "4 Zr at 2.73 Å, 4 Mn at 2.73 Å and 6 Ru at 3.15 Å"}, "lowest_mixture_of_other_formulas": [{"formula": "ZrMnRh2", "space_group": "Fm-3m", "share_of_atoms": 0.5, "formation_energy_eV_per_atom": -0.766, "structure_is_from": "the Materials Project"}, {"formula": "MnRu", "space_group": "Pm-3m", "share_of_atoms": 0.25, "formation_energy_eV_per_atom": -0.122, "structure_is_by_analogy": true}, {"formula": "ZrRu", "space_group": "Pm-3m", "share_of_atoms": 0.25, "formation_energy_eV_per_atom": -0.72, "structure_is_from": "the Materials Project"}], "energy_above_that_mixture_meV_per_atom": 30}, "structure": {"cell": {"a": 6.307}, "sites": [["Zr", "4a", 0, 0, 0], ["Mn", "4b", 0.5, 0.5, 0.5], ["Ru", "4c", 0.25, 0.25, 0.25], ["Rh", "4d", 0.75, 0.75, 0.75]], "relaxed_in": "r²SCAN", "before_relaxation": {"source": "a calculated one from the Alexandria database", "space_group": "F-43m", "cell": {"a": 6.339}, "sites": [["Zr", "4a", 0, 0, 0], ["Mn", "4b", 0.5, 0.5, 0.5], ["Ru", "4c", 0.25, 0.25, 0.25], ["Rh", "4d", 0.75, 0.75, 0.75]]}}, "notes_on_the_results": {"notes": ["The formation energy is relative to ω-Zr (lower in r²SCAN than its usual form), antiferromagnetic δ-Mn (lower in r²SCAN than its usual form), hcp Ru and fcc Rh."]}, "run_times": {"relaxation_and_ground_state": ["The learned potential PET-OMat, first guess at the structure, which DFT may not use (4 atoms): 7 s on 4 vCPUs (Intel Xeon).", "r²SCAN single point, 7 runs (spin-polarised): from 6 s (4 atoms, 5×5×5 k-mesh) to 31 s (16 atoms, 128 k-points, light settings) on 4 vCPUs (AMD EPYC), summing to 1.7 min.", "r²SCAN single point, 2 runs (spin-polarised): 28 s (8 atoms, 2,048 k-points) and 64 s (16 atoms, 1,024 k-points) on 16 vCPUs (AMD EPYC).", "r²SCAN relaxation (4 atoms, 9×9×9 k-mesh, spin-polarised, 5 steps): 12 s on 4 vCPUs (AMD EPYC).", "r²SCAN relaxation, 4 runs (spin-polarised): from 7 s (4 atoms, 15×15×15 k-mesh, 4 steps) to 22 s (16 atoms, 169 k-points, 5 steps) on 16 vCPUs (AMD EPYC), summing to 50 s.", "r²SCAN single point with band energies (4 atoms, 16×16×16 k-mesh, bands at 132 k-points, spin-polarised): 32 s on 4 vCPUs (AMD EPYC).", "Together these used 48 vCPU-minutes."]}}